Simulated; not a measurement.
{"formula": "Ti7Zn3", "space_group": "C2/m", "property": "magnetic ground state among collinear orders", "method": {"name": "r²SCAN", "program": "dft", "known_error": "On metals with no moment on V to Ni or in an f shell in our tests, it told rightly whether a magnet has a net moment or is an antiferromagnet in 4 of 7, gave moments to 7 of 18 that have no magnetic order, and made weak magnets' moments several times too large. Its competing phases and elements may have used any of our builds. Put on one zero, their energies agreed within 0.13 meV per atom in nine of ten, but about one magnetic run in fifty ended in another state."}, "notes": ["The moments are spins alone, and a site's is that within a sphere whose radius is about 0.4 of its atom's shortest bond.", "A label such as Ti1 counts that element's sites, in the structure's order.", "r²SCAN can give a metal moments that are too large, or that the real one lacks, and can choose the wrong order."], "caution": "Some of these results are doubtful; see the notes after them.", "structure": {"cell": {"a": 14.331, "b": 4.004, "c": 5.666, "beta": 98.29}, "sites": [["Ti", "2a", 0, 0, 0], ["Ti", "4i", 0.2008, 0, 0.5859], ["Ti", "4i", 0.3985, 0, 0.2141], ["Ti", "4i", 0.4035, 0, 0.7154], ["Zn", "2c", 0, 0, 0.5], ["Zn", "4i", 0.2016, 0, 0.0881]], "relaxed_in": "r²SCAN", "starting_structure": "a calculated one from the Alexandria database"}, "values": {"magnetic_order": "antiferromagnetic", "kind_of_order_is_decided_in_this_method": true, "net_moment_μB_per_formula_unit": 0.0, "site_moments_μB": {"Ti1": [0.63, -0.63], "Ti2": [0.63, -0.63], "Ti3": [0.71, -0.71], "Ti4": [0.63, -0.63]}, "list_of_orders": [{"order": "the ground state's order (spins opposed in none of the Ti2–Ti2 pairs at 2.70 Å, all of the Ti1–Ti4 pairs at 2.78 Å and all of the Ti1–Ti3 pairs at 2.88 Å)", "energy_meV_per_magnetic_atom": -11.9}, {"order": "spins opposed in all of the Ti2–Ti2 pairs at 2.70 Å, all of the Ti1–Ti4 pairs at 2.78 Å and all of the Ti1–Ti3 pairs at 2.88 Å", "energy_meV_per_magnetic_atom": -8.6}, {"order": "spins opposed in none of the Ti2–Ti2 pairs at 2.70 Å and all of the Ti1–Ti3 pairs at 2.88 Å (0.7 μB on only 5/7 of the Ti)", "energy_meV_per_magnetic_atom": 0}]}, "ground_state": {"method": "r²SCAN", "program": "dft", "energy_above_hull_meV_per_atom": 38}, "notes_on_the_results": {"notes": ["By their coarse meshes of k-points, the list's energies can be several meV off.", "Spins are parallel out to 2.79 Å, and opposed in all of the Ti1–Ti4 pairs at 2.81 Å and in none of the Ti3–Ti4 pairs at 2.81 Å.", "This is the lowest state found from 30 collinear starts. The list's distances and energies, per Ti, are from rougher runs with fewer k-points, on the structure relaxed from parallel spins. With the two compared states relaxed and with the full k-points, this state lies 14.2 meV per Ti below the state that parallel spins led to. Some spins of a parallel start turned over by themselves, so there is no relaxed parallel state to compare with. The list leaves out further states, from +6.6 up."]}}